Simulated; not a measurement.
{"formula": "BaZnOS", "space_group": "Cmcm", "property": "pair of antisites", "of": {"defect": "Ba and Zn on each other's sites", "ends_as": "another defect, in which an exchanged atom lies far from the site that it was given", "charge": 0}, "method": {"name": "r²SCAN supercell, relaxed in a fixed cell", "program": "dft", "known_error": "It wasn't checked against measurement; in our tests larger cells changed it by up to 0.52 eV, and may change it by more where the two atoms aren't neighbours or leave their sites."}, "notes": ["Two nearby atoms of unlike elements, from among Ba and Zn, were exchanged in a supercell of 64 atoms that repeats every 10.0 Å, and all atoms were relaxed in the fixed cell.", "Only the neutral defect was calculated, though in a crystal with a gap a charged one may cost less.", "The remaining notes are on the crystal's structure and ground state.", "The gap in r²SCAN is typically 20 to 30% too narrow, by our tests."], "structure": {"cell": {"a": 3.954, "b": 12.904, "c": 6.124}, "sites": [["Ba", "4c", 0, 0.3926, 0.25], ["Zn", "4c", 0, 0.0971, 0.25], ["O", "4a", 0, 0, 0], ["S", "4c", 0, 0.6918, 0.25]], "relaxed_in": "r²SCAN", "starting_structure": "a measured one from the Crystallography Open Database"}, "values": {"energy_to_exchange_two_nearby_atoms_eV": 4.56}, "ground_state": {"method": "r²SCAN", "program": "dft", "energy_above_hull_meV_per_atom": 0, "magnetic_order": "none"}, "notes_on_the_results": {"notes": ["The cheapest pair that stays exchanged is Ba–Zn (3.65 Å), whose exchange takes 4.56 eV.", "The exchanged Zn ends 1.2 Å and the exchanged Ba ends 1.8 Å from the site that it was given, so the energy is that of what the swap turns into, and not of a plain pair of antisites. The distances that shorten by 0.4 Å or more, to under 3.6 Å, are 1 Ba–O from 2.86 to 2.43 Å, 1 Ba–Zn from 3.65 to 3.04 Å, 1 Ba–S from 4.10 to 2.99 Å, 1 Ba–Zn from 4.13 to 3.32 Å, 2 Ba–Zn from 3.96 to 3.39 Å, 1 Ba–O from 4.42 to 2.85 Å and 12 more, which may include new bonds. In all, 1 Zn, 1 Ba, 2 O and 1 S move by 0.7 to 1.8 Å.", "The crystal's gap in r²SCAN is 2.69 eV, and the swap leaves no level deep in it, and no free electrons or holes.", "A learned potential (PET-OMat) finds that Ba–Zn (3.65 Å) goes back, so DFT started that pair from the undistorted crystal. Also relaxed: Ba–Zn (3.81 Å) from a pushed guess, 0.35 eV higher; Ba–Zn (3.81 Å) from its first guess, 0.93 eV higher. Ba–Zn (3.30 Å) doesn't count, since on relaxing one of the two atoms goes back to its own site."]}, "run_times": {"this_property": ["The learned potential PET-OMat, relaxations of a supercell with an antisite pair, 2 runs (64 atoms): 42 s (2 defect positions) and 90 s (1 defect position) on 16 vCPUs (AMD EPYC).", "r²SCAN relaxation in a fixed cell, 6 runs (64 atoms, 8 k-points): from 24 s (5 steps) to 82 s (18 steps) on 16 vCPUs (AMD EPYC), summing to 4.7 min.", "r²SCAN single point, 10 runs (64 atoms): from 26 s (8 k-points, spin-polarised) to 39 s (16 k-points) on 16 vCPUs (AMD EPYC), summing to 5.2 min.", "r²SCAN single point, 2 runs (8 atoms): 10 s (64 k-points) and 16 s (128 k-points) on 4 vCPUs (AMD EPYC).", "Together these used 3.3 vCPU-hours.", "Its runs, timed or not, include those on the perfect crystal."]}}